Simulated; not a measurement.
{"formula": "WMo2Se2S4", "space_group": "P3m1", "property": "electronic permittivity and Born charges", "method": {"name": "HSE06 perturbation theory, with the ions held, on the structure from r²SCAN+rVV10", "program": "dft", "known_error": "In our tests of HSE06 on 19 crystals without moments, the electronic permittivity was typically 2% from the measured one, and at worst 35% too low."}, "notes": ["The indices and the reflectance, at normal incidence, hold well below the gap and above the vibrations, and the polarisability is by Clausius and Mossotti's relation. A single permittivity is a mean over directions, and the single index and the reflectance follow from the mean electronic permittivity. The principal indices are listed lowest first, and the birefringence is their spread.", "Tensors have x along a and y in the plane of a and b, and a Born tensor is that of the atom at its site's listed position, with a row for each direction of the field. An element's sites are numbered in the structure's order.", "The structure's stability wasn't tested in HSE06.", "The values leave out spin–orbit coupling."], "caution": "Some of these results are doubtful; see the notes after them.", "values": {"electronic_permittivity": 10.9, "refractive_index": 3.31, "principal_refractive_indices": [2.232, 3.728, 3.728], "birefringence": 1.496, "reflectance_below_the_gap": 0.287, "electronic_polarisability_Å3_per_formula_unit": 32.1, "electronic_permittivity_tensor": [[13.9, 0, 0], [0, 13.9, 0], [0, 0, 4.98]], "born_charges_e": [{"site": "W", "mean": -0.43, "tensor": [[-0.49, 0, 0], [0, -0.49, 0], [0, 0, -0.32]]}, {"site": "Mo1", "mean": -0.8, "tensor": [[-0.98, 0, 0], [0, -0.98, 0], [0, 0, -0.44]]}, {"site": "Mo2", "mean": -1.44, "tensor": [[-1.9, 0, 0], [0, -1.9, 0], [0, 0, -0.52]]}, {"site": "Se1", "mean": 0.73, "tensor": [[0.96, 0, 0], [0, 0.96, 0], [0, 0, 0.26]]}, {"site": "Se2", "mean": 0.72, "tensor": [[0.95, 0, 0], [0, 0.95, 0], [0, 0, 0.26]]}, {"site": "S1", "mean": 0.21, "tensor": [[0.25, 0, 0], [0, 0.25, 0], [0, 0, 0.13]]}, {"site": "S2", "mean": 0.39, "tensor": [[0.49, 0, 0], [0, 0.49, 0], [0, 0, 0.2]]}, {"site": "S3", "mean": 0.41, "tensor": [[0.48, 0, 0], [0, 0.48, 0], [0, 0, 0.26]]}, {"site": "S4", "mean": 0.22, "tensor": [[0.24, 0, 0], [0, 0.24, 0], [0, 0, 0.17]]}]}, "structure": {"cell": {"a": 3.212, "c": 19.619}, "sites": [["W", "1a", 0, 0, 0], ["Mo", "1a", 0, 0, 0.3461], ["Mo", "1b", "1/3", "2/3", 0.6725], ["Se", "1a", 0, 0, 0.5864], ["Se", "1a", 0, 0, 0.7587], ["S", "1b", "1/3", "2/3", 0.0789], ["S", "1b", "1/3", "2/3", 0.2674], ["S", "1b", "1/3", "2/3", 0.4248], ["S", "1b", "1/3", "2/3", 0.921]], "relaxed_in": "r²SCAN+rVV10", "starting_structure": "a calculated one from the Alexandria database"}, "ground_state": {"method": "r²SCAN+rVV10", "program": "dft", "energy_above_hull_meV_per_atom": 20, "magnetic_order": "none"}, "notes_on_the_results": {"notes": ["Where the gap without exact exchange is narrow or closed, as it is here, HSE06's electronic permittivity can be far off.", "The remaining notes are on the crystal's structure and ground state.", "In a separate calculation of its elastic constants at 0 K, a strain lowered the structure's energy, so it came out mechanically unstable. These values are for it undistorted.", "At its size, the gap in r²SCAN+rVV10 is typically 20 to 40% too narrow, by our tests, and can be under half the real one."]}, "run_times": {"this_property": ["HSE06 single point (9 atoms, 98 k-points): 17 s on 16 vCPUs (AMD EPYC).", "HSE06 DFPT permittivity and Born charges with their ground state (9 atoms, 98 k-points, 128-point k-mesh for the field's response in a reduced basis, 392-point k-mesh for the sum of the electric susceptibility, 16-point k-mesh for the exact exchange in that response): 40 min on 32 vCPUs (Intel Xeon).", "Together these used 21 vCPU-hours."]}}